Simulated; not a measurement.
{"formula": "Ba2MgGa4Sn3", "space_group": "P-4m2", "property": "plasma frequency and Fermi velocity", "method": {"name": "r²SCAN", "program": "The DFT code and BoltzTraP2 26.3.1", "known_error": "In our tests on 28 metals, its plasma frequencies missed the measured ones by 13% in the median and were mostly too high, most of all in the magnets Fe and FeSn, at 1.7 and 2.6 times the measured."}, "notes": ["BoltzTraP2 interpolated the bands from 495 irreducible k-points. The sums over the Fermi surface are at 300 K, without spin–orbit coupling. The plasma frequency is Drude's, unscreened. All electrons are taken to have one mean free path λ, which isn't calculated. Correlations that make electrons heavier are left out.", "The remaining notes are on the crystal's structure and ground state.", "r²SCAN puts grey tin, the reference for Sn, about 0.1 eV per atom too far below white tin, the metal (against the real difference in Mehl et al., arXiv:2010.07168). So a metal's formation energy can be about 0.1 eV too high for each Sn atom, as our fit to measured intermetallics also finds, with a wide scatter. That changes its energy above the hull only where elemental Sn is a competing phase."], "values": {"plasma_frequency_eV": 4.21, "rms_fermi_velocity_1e5_m_per_s": 7.66, "resistivity_times_mean_free_path_1e-16_ohm_m2": 23.1, "lowest_plasma_frequency_eV": 1.18, "highest_plasma_frequency_eV": 5.09, "resistivity_times_mean_free_path_along_best_axis_1e-16_ohm_m2": 16.0, "resistivity_times_mean_free_path_along_worst_axis_1e-16_ohm_m2": 193}, "structure": {"cell": {"a": 4.955, "c": 10.911}, "sites": [["Ba", "2g", 0, 0.5, 0.2559], ["Mg", "1a", 0, 0, 0], ["Ga", "1c", 0.5, 0.5, 0.5], ["Ga", "1d", 0, 0, 0.5], ["Ga", "2g", 0, 0.5, 0.8736], ["Sn", "1b", 0.5, 0.5, 0], ["Sn", "2g", 0, 0.5, 0.6234]], "relaxed_in": "r²SCAN", "starting_structure": "a calculated one from the Alexandria database"}, "ground_state": {"method": "r²SCAN", "program": "dft", "energy_above_hull_meV_per_atom": 77, "magnetic_order": "none"}, "notes_on_the_results": {"notes": ["The plasma frequency is 5.09 eV in the ab plane and 1.18 along c, with a root mean square of 4.21. On their own k-mesh, these sums have 0.31 states per eV and atom at the Fermi level.", "The resistivity times λ is 16.0 × 10⁻¹⁶ Ω m² in the ab plane and 193 along c, with a harmonic mean of 23.1."]}, "run_times": {"this_property": ["r²SCAN single point with band energies (10 atoms, 192 k-points, bands at 40 k-points): 17 s on 4 vCPUs (AMD EPYC).", "r²SCAN single point with band energies, 6 runs (10 atoms, 192 k-points): from 13 s (bands at 90 k-points) to 35 s (bands at 320 k-points) on 16 vCPUs, summing to 2.2 min.", "BoltzTraP2, band interpolation and Boltzmann transport, 4 runs (10 atoms): from 4 s (5 bands, 40 irreducible k-points) to 7 s (7 bands, 495 irreducible k-points) on 4 vCPUs (Intel Xeon), summing to 23 s.", "Together these used 39 vCPU-minutes."]}}